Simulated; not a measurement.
{"formula": "MgSn(BO3)2", "space_group": "R-3", "property": "point defect", "of": {"defect": "Sb on Sn's site"}, "method": {"name": "r²SCAN supercell at one k-point, searched from several starting structures in PBEsol, relaxed in VASP, given its energies by single points in our DFT code, corrected for its size, and set against HSE06's band edges", "program": "VASP 6.6.1 for the supercells' structures, with our DFT code for their energies, our DFT code for the band edges and the permittivity, and pydefect 0.10.1 for the correction", "known_error": "Twenty donors' levels were 0.15 eV from measured ones on average, but the seven deeper than 0.1 eV were 0.4 off and the worst 1.4; formation energies were 0.5 eV off for Schottky and Frenkel pairs, nearly all in halides, and a like calculation of neutral oxygen vacancies was 0.8 eV off. All those tests but the oxygen vacancies' had VASP's energies for the supercells, and not our DFT code's. The cells weren't relaxed again in our DFT code, which would usually change the energies only slightly. A capture's relaxation and emission peak are more sensitive to that."}, "notes": ["Charges from +1 to −1 were calculated, in a supercell of 110 atoms whose images lie 10.3 Å apart. There, at one mean-value k-point, away from Γ, VASP relaxed eleven defect structures with PBEsol, and then, with r²SCAN, the best at each charge that the defect held. A relaxation stops, often at its first step in the second functional, once it is predicted to gain under 4 meV more in the first or 8 meV in the second, and that gain is counted. One that runs out of steps may have up to 50 meV left. The size correction (after Kumagai and Oba) uses a static permittivity of 7.4 to 8.4 by axis.", "The remaining notes are on the crystal's structure and ground state.", "The gap in r²SCAN is typically 20 to 30% too narrow, by our tests."], "caution": "Some of these results are doubtful; see the notes after them.", "values": {"host_band_gap_eV": 5.84, "stable_charges": [1, -1], "transition_levels": [{"charges": "+1/-1", "above_valence_band_eV": 4.07, "below_conduction_band_eV": 1.77}], "formation_energy_with_fermi_level_at_valence_band_top_eV": {"+1": -2.93, "0": 1.27, "-1": 5.21}, "formation_energy_with_fermi_level_in_mid_gap_eV": -0.01, "growth_for_these_energies": {"favours_the_defect": "most", "chemical_potentials_from_elements_at_0_K_eV": {"Sb": -0.36, "Sn": -1.61}, "in_equilibrium_with": ["solid MgB₄O₇ from the Materials Project", "solid MgSb₂O₄ from the Materials Project", "solid MgSb₂O₆ from the Materials Project"]}, "capture_of_a_carrier": {"charge_before": -1, "captures": "hole", "zero_phonon_line_eV": 3.94, "relaxation_energy_eV": 1.24, "mean_phonon_energy_meV": 82, "huang_rhys_factor": null, "classical_barrier_to_nonradiative_capture_eV": null, "emission_peak_if_radiative_eV": 2.69, "emission_width_at_300_K_eV": 0.79}}, "structure": {"cell": {"a": 4.715, "c": 14.937}, "sites": [["Mg", "3a", 0, 0, 0], ["Sn", "3b", 0, 0, 0.5], ["B", "6c", 0, 0, 0.248], ["O", "18f", 0.0024, 0.2932, 0.2485]], "relaxed_in": "r²SCAN", "starting_structure": "a calculated one from the Materials Project"}, "ground_state": {"method": "r²SCAN", "program": "our DFT code", "energy_above_hull_meV_per_atom": 0, "magnetic_order": "none"}, "notes_on_the_results": {"notes": ["Aligned by the mean electrostatic potential, HSE06's valence-band top lies 0.89 eV below r²SCAN's, and its conduction-band bottom 0.25 eV above r²SCAN's, whose gap is 4.70 eV with the supercell's settings. These values leave out spin–orbit coupling, which hardly changes the ground state's gap. Unless it is said below, a deep level stays put while those edges move, so its depth changes by that edge's shift.", "The formation energies and levels are from single points in our DFT code with r²SCAN, at the same k-point, on the structures that VASP relaxed: the perfect cell's and the defect's at charges of +1, 0 and −1. The elements' energies are our DFT code's too, as the chemical potentials are. The structures, the spins, the orbitals that decide which states count and the relaxation that follows a capture are VASP's. So are r²SCAN's own gap and band edges above, and the energy by which the perfect crystal traps a carrier, which therefore compares only roughly with the energies here.", "The level (+1/−1) takes more than one electron at once (negative U), and there the charge 0 lies 0.13 eV higher.", "At a charge of +1, it has 6 O at 2.00 Å, where Sn had 6 O at 2.07 Å. At a charge of −1, it has 6 O at 2.26 Å, where Sn had 6 O at 2.07 Å.", "At a charge of −1 the defect can capture a hole from the valence-band top, which frees 3.94 eV. The atoms then move, by 1.7 amu^½ Å in mass-weighted distance, and give 1.24 eV to phonons, so the emission peaks at 2.69 eV. Of that relaxation, 0.36 eV is the correction for the cell's size, mostly for the ions' polarisation beyond it. The motion and its forces are only those within the cell. By the forces that set off that motion, the phonons' mean energy is 82 meV. That makes the band 0.75 eV wide at half its height in the cold, and 0.79 eV at 300 K. The classical barrier to capture and the Huang–Rhys factor are too sensitive to the small forces that were left on the initial structure to be given. Any error in HSE06's gap passes into these energies. This capture is at the level (0/−1), 3.94 eV above the valence-band top and 1.90 eV below the conduction-band bottom. That isn't among the levels above, since the state at a charge of 0 misses being stable by 0.13 eV where it comes nearest. In that state, with one unpaired electron and 32% of the atoms' spin on one Sb, it has 6 O at 2.14 Å, where Sn had 6 O at 2.07 Å. Stiff modes rule the phonons' mean energy, so a Huang–Rhys factor made from it would be a lower bound. The hole is taken from its band's edge, though by this method it first traps itself in this crystal, by 0.70 eV, which would lower the zero-phonon line by as much. In our tests in GaN, this method's emission peaks were 0.15 to 0.9 eV too low.", "O₂ is taken as no richer than at 1000 K and 1 bar, and all else is at 0 K. With the Fermi level less than 2.93 eV above the valence-band top, or less than 0.63 eV below the conduction-band bottom, its energy is below zero, so it would form until it had pushed the Fermi level back.", "Only the nearest neighbours are listed, so longer bonds may be left out. HSE06 often makes so wide a gap too narrow, by a few tenths of an eV or, in the widest, by over 2 eV, so levels may lie further from one edge or both than is given, and one just inside the true gap may be missed. The edges' error also passes into the formation energies of charged states, and of those with a shallow or localised carrier."]}, "run_times": {"this_property": ["Our DFT code, r²SCAN single point, 5 runs: from 6 s (10 atoms, 100 k-points) to 95 s (110 atoms, 1 k-point) on 4 vCPUs, summing to 3.5 min.", "Our DFT code, HSE06 single point with band energies (10 atoms, 4×4×4 k-mesh, bands at 1 k-point): 15 s on 16 vCPUs (AMD EPYC).", "Our DFT code, r²SCAN single point with band energies (10 atoms, 200 k-points, bands at 4 k-points): 8 s on 4 vCPUs (AMD EPYC).", "Our DFT code, r²SCAN DFPT Γ-point phonons, permittivity and Born charges with their ground state (10 atoms, 100 k-points, further k-points of its own for the field's response): 16 s on 16 vCPUs (AMD EPYC).", "pydefect, finite-size charge corrections, 11 runs: 2 s each on 4 vCPUs, summing to 22 s.", "Its runs, timed or not, include those on the perfect crystal, and any on an element, but not those behind its hull of competing phases."]}}